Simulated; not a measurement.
{"formula": "NbS2Cl2", "space_group": "C2/m", "property": "relaxed structure and ground state", "method": {"name": "optB86b-vdW", "program": "VASP 6.6.1", "in_general": "The crystal is relaxed with density functional theory in VASP, a plane-wave PAW code, using optB86b-vdW, a nonlocal van der Waals functional, with spin. DFT starts from a learned potential's guess (PET-MAD or PET-OMat) where that lies near the starting structure, and from the starting structure too where the guess goes far. A few collinear magnetic orders are tried wherever a moment survives, and the relaxation keeps the starting symmetry unless such an order lowers it. All this is at 0 K, for perfectly ordered crystals, without zero-point energy, spin–orbit coupling or a Hubbard U. VASP gives the energies, forces and stresses, and our own optimiser moves the atoms and the cell, with the stress corrected for the finite cutoff."}, "structure": {"cell": {"a": 6.246, "b": 11.107, "c": 6.662, "beta": 110.98}, "sites": [["Nb", "4g", 0, 0.1296, 0], ["S", "4i", 0.152, 0, 0.3276], ["S", "4i", 0.3472, 0, 0.1409], ["Cl", "8j", 0.2224, 0.2075, 0.7682]], "relaxed_in": "optB86b-vdW", "starting_structure": "a measured one from the Crystallography Open Database", "before_relaxation": {"space_group": "C2/m", "cell": {"a": 6.278, "b": 11.091, "c": 6.693, "beta": 111.06}, "sites": [["Nb", "4g", 0, 0.1295, 0], ["S", "4i", 0.1468, 0, 0.3242], ["S", "4i", 0.3441, 0, 0.1477], ["Cl", "8j", 0.2214, 0.2077, 0.7653]]}}, "values": {"volume_Å3_per_atom": 21.58, "density_g_per_cm3": 3.51, "formation_energy_eV_per_atom": -1.197, "band_gap_eV": 1.34, "least_direct_gap_eV": 1.34, "magnetic_order": "none"}, "measured": ["Measured at an unlisted temperature: a = 6.278 Å, b = 11.091 Å, c = 6.693 Å and β = 111.06° (Rijnsdorp et al., Journal of Solid State Chemistry 30, 365, 1979; COD 1522781). The relaxed volume is 0.8% smaller. In the measured cell, the relaxed fractional coordinates put every atom within 0.06 Å of its measured place."], "notes_on_the_results": {"notes": ["Relaxed NbS₂Cl₂: space group C2/m, 10 atoms in the primitive cell, 21.58 Å³ per atom, 3.51 g/cm³", "Neighbours: Nb has 4 S (2 at 2.49 and 2 at 2.50 Å), 4 Cl (2 at 2.57 and 2 at 2.60 Å) and 1 Nb at 2.88 Å. S1 has 1 S at 2.03 Å and 2 Nb at 2.50 Å. S2 has 1 S at 2.03 Å and 2 Nb at 2.49 Å. Cl has 2 Nb at 2.57 and 2.60 Å (105° apart).", "The strongest bonds, judged by their lengths, form layers, and the shortest contact between those is S–S at 3.46 Å.", "Formation energy: −1.197 eV per atom, from bcc Nb (space group Im-3m), orthorhombic S₈ (space group Fddd) and Cl₂ molecules.", "Magnetism: no moments survive from a start with parallel spins.", "Band gap (optB86b-vdW): 1.34 eV, direct, at the zone-boundary point k = (0, 1, 0.5). The conduction bands are as low at a point near k = (0.07, 1, 0.35), to within 0.01 eV. Here k is in the reciprocal axes of the conventional cell."]}, "run_times": {"this_calculation": ["VASP, optB86b-vdW single point (10 atoms, 3×3×3 k-mesh, spin-polarised, light settings): 75 s on 16 vCPUs (AMD EPYC).", "The learned potential PET-OMat, finite-difference Hessian to precondition DFT's relaxation, 2 runs (10 atoms): 8 s each on 4 vCPUs (Intel Xeon).", "VASP, optB86b-vdW relaxation, 2 runs (10 atoms): 3.1 min (3×3×3 k-mesh, 6 steps) and 3.6 min (100 k-points, 3 steps) on 16 vCPUs (Intel Xeon).", "VASP, optB86b-vdW single point with band energies (10 atoms, 48 k-points, bands at 158 k-points): 2.4 min on 16 vCPUs (Intel Xeon).", "Together these used 2.8 vCPU-hours."]}}